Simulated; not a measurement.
{"formula": "Ca3AuSn2", "space_group": "P4/mmm", "property": "relaxed structure and formation energy", "method": {"name": "r²SCAN", "program": "dft", "known_error": "On alloys and other crystals with few anions or none in our tests, it missed measured formation enthalpies by 0.05 eV per atom and volumes by 1.5% on average. Its competing phases and elements may have used any of our builds. Put on one zero, their energies agreed within 0.13 meV per atom in nine of ten, but about one magnetic run in fifty ended in another state."}, "notes": ["A learned potential took the relaxation's first steps, and DFT finished it. No distortion of lower symmetry was looked for, except any that an order of spins or orbitals brings, so the crystal may be unstable against one.", "The values with spin–orbit coupling rest on a further run, with no atom moved. All the others leave it out.", "The hull is built from a list of measured and predicted phases of these elements, in the same method. Most of those were relaxed by a learned potential and then loosely by DFT, which in a few left the potential's cell as it was.", "In our tests the cohesive energies of 22 transition metals missed by 0.4 eV per atom on average, and a compound carries its elements' errors in proportion.", "The states at the Fermi level are averaged over about 0.1 eV.", "A label such as Ca1 counts that element's sites, in the structure's order.", "The formation energy is relative to fcc Ca, fcc Au and grey Sn.", "Our list of phases has no other structure of this formula, so none was compared.", "r²SCAN puts grey tin, the reference for Sn, about 0.1 eV per atom too far below white tin, the metal (against the real difference in Mehl et al., arXiv:2010.07168). So a metal's formation energy can be about 0.1 eV too high for each Sn atom, as our fit to measured intermetallics also finds, with a wide scatter. That changes its energy above the hull only where elemental Sn is a competing phase."], "structure": {"cell": {"a": 3.567, "c": 12.473}, "sites": [["Ca", "1a", 0, 0, 0], ["Ca", "2g", 0, 0, 0.3535], ["Au", "1d", 0.5, 0.5, 0.5], ["Sn", "2h", 0.5, 0.5, 0.1781]], "relaxed_in": "r²SCAN", "before_relaxation": {"source": "a calculated one from the Alexandria database", "space_group": "P4/mmm", "cell": {"a": 3.564, "c": 12.669}, "sites": [["Ca", "1a", 0, 0, 0], ["Ca", "2g", 0, 0, 0.353], ["Au", "1d", 0.5, 0.5, 0.5], ["Sn", "2h", 0.5, 0.5, 0.1774]]}}, "values": {"formation_energy_eV_per_atom": -0.74, "energy_above_hull_meV_per_atom": 47, "cohesive_energy_eV_per_atom": 3.44, "band_gap_eV": 0.0, "states_at_fermi_level_per_eV_per_atom": 0.44, "unenhanced_sommerfeld_coefficient_mJ_per_K2_per_mol_of_atoms": 1.05, "density_g_per_cm3": 5.8, "volume_Å3_per_atom": 26.46, "magnetic_order": "none", "formation_energy_with_spin_orbit_eV_per_atom": -0.742, "band_gap_with_spin_orbit_eV": 0.0, "states_at_fermi_level_with_spin_orbit_per_eV_per_atom": 0.37, "dimensions_of_bonding": 3, "is_polar": false, "nearest_neighbours_Å": {"Ca–Au": 3.11, "Ca–Sn": 3.34}, "neighbours": {"Ca1": "8 Sn at 3.36 Å and 4 Ca at 3.57 Å", "Ca2": "4 Au at 3.11 Å, 4 Sn at 3.34 Å and 5 Ca (4 at 3.57 and 1 at 3.65 Å)", "Au": "8 Ca at 3.11 Å and 4 Au at 3.57 Å", "Sn": "8 Ca (4 at 3.34 and 4 at 3.36 Å) and 4 Sn at 3.57 Å"}, "lowest_mixture_of_other_formulas": [{"formula": "CaSn", "space_group": "Cmcm", "share_of_atoms": 0.444, "formation_energy_eV_per_atom": -0.75, "structure_is_from": "the Materials Project"}, {"formula": "Ca3Au3Sn", "space_group": "Pnma", "share_of_atoms": 0.389, "formation_energy_eV_per_atom": -0.839, "structure_is_by_analogy": true}, {"formula": "Ca2Sn", "space_group": "Pnma", "share_of_atoms": 0.167, "formation_energy_eV_per_atom": -0.766, "structure_is_from": "the Materials Project"}], "energy_above_that_mixture_meV_per_atom": 47}, "notes_on_the_results": {"notes": ["The relaxed crystal is itself among the listed phases, one from Alexandria.", "No moments survive from a start with parallel spins."]}, "run_times": {"relaxation_and_ground_state": ["The learned potential PET-MAD, first guess at the structure, which DFT may not use (6 atoms): 13 s on 4 vCPUs (AMD EPYC).", "r²SCAN single point, 4 runs (6 atoms): from 8 s (196 k-points, light settings) to 13 s (588 k-points) on 4 vCPUs (AMD EPYC), summing to 44 s.", "r²SCAN relaxation (6 atoms, 256 k-points, 5 steps): 20 s on 4 vCPUs (AMD EPYC).", "r²SCAN single point with band energies (6 atoms, 288 k-points, bands at 149 k-points): 27 s on 4 vCPUs (AMD EPYC).", "r²SCAN single point with density of states (6 atoms, 128 k-points, 1,024-point k-mesh for the density of states): 17 s on 4 vCPUs (AMD EPYC).", "r²SCAN+SOC single point with density of states (6 atoms, 128 k-points, 1,024-point k-mesh for the density of states): 24 s on 16 vCPUs (AMD EPYC).", "Together these used 14 vCPU-minutes."]}}